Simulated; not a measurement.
{"formula": "Sc8C3OSe4", "space_group": "R-3m", "property": "Bader charges", "method": {"name": "r²SCAN, with Bader's analysis of the density", "program": "our DFT code", "known_error": "In our tests on over 100 crystals, our DFT code's and VASP's mean charges of an element differed by 0.01 e in the median, and by about 0.3 e at most, in perchlorates, where our DFT code's match a calculation with all the electrons."}, "notes": ["A Bader charge is not an oxidation state: in a salt it's usually smaller, and in an alloy it also counts how the atoms share the space.", "Our own script averages the atoms' charges, and gives any maximum of the density on a bond between two like atoms of a non-metal or metalloid to those atoms.", "Electrons between the atoms, as in an electride, count as an atom's unless the density has a maximum there."], "structure": {"cell": {"a": 6.982, "c": 18.235}, "sites": [["Sc", "6c", 0, 0, 0.2337], ["Sc", "18h", 0.1624, 0.8376, 0.1008], ["C", "9d", 0.5, 0, 0.5], ["O", "3b", 0, 0, 0.5], ["Se", "3a", 0, 0, 0], ["Se", "9e", 0.5, 0, 0]], "relaxed_in": "r²SCAN", "starting_structure": "a calculated one from the Alexandria database"}, "values": {"mean_charges_e": {"Sc": 1.71, "C": -2.25, "O": -1.53, "Se": -1.36}, "mean_basin_volumes_Å3": {"Sc": 10.2, "C": 18.6, "O": 15.0, "Se": 26.0}}, "ground_state": {"method": "r²SCAN", "program": "our DFT code", "energy_above_hull_meV_per_atom": 35, "magnetic_order": "none"}, "run_times": {"this_property": ["Our DFT code, r²SCAN single point with Bader charges (16 atoms, 1,024 k-points): 22 s on 16 vCPUs (AMD EPYC)."]}}